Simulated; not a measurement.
{"formula": "Gd3Co2Ge3", "space_group": "Cmcm", "property": "plasma frequency and Fermi velocity", "method": {"name": "r²SCAN", "program": "The DFT code and BoltzTraP2 26.3.1", "known_error": "In our tests on 28 metals, its plasma frequencies missed the measured ones by 13% in the median and were mostly too high, most of all in the magnets Fe and FeSn, at 1.7 and 2.6 times the measured."}, "notes": ["BoltzTraP2 interpolated the bands from 836 irreducible k-points. The sums over the Fermi surface are at 300 K, without spin–orbit coupling. The plasma frequency is Drude's, unscreened. All electrons are taken to have one mean free path λ, which isn't calculated. Correlations that make electrons heavier are left out.", "These are the figures of the magnetic order that is given, and can change much with that order.", "The remaining notes are on the crystal's structure and ground state.", "r²SCAN puts the magnetic metals Cr, Fe and Co too low in energy beside many of their compounds, so one that has been made can seem unstable, most of all where that element is among its competing phases.", "r²SCAN can give a metal moments that are too large, or that the real one lacks, and can choose the wrong order."], "structure": {"cell": {"a": 4.226, "b": 10.533, "c": 14.123}, "sites": [["Gd", "4c", 0, 0.1336, 0.25], ["Gd", "8f", 0, 0.4159, 0.1111], ["Co", "8f", 0, 0.2904, 0.586], ["Ge", "4c", 0, 0.8307, 0.25], ["Ge", "8f", 0, 0.12, 0.0405]], "relaxed_in": "r²SCAN", "starting_structure": "a calculated one from the Open Quantum Materials Database"}, "values": {"plasma_frequency_eV": 2.37, "rms_fermi_velocity_1e5_m_per_s": 3.69, "resistivity_times_mean_free_path_1e-16_ohm_m2": 34.3, "lowest_plasma_frequency_eV": 1.84, "highest_plasma_frequency_eV": 2.94, "resistivity_times_mean_free_path_along_best_axis_1e-16_ohm_m2": 23.0, "resistivity_times_mean_free_path_along_worst_axis_1e-16_ohm_m2": 55.0, "spin_polarisation_of_current_percent": -37}, "ground_state": {"method": "r²SCAN", "program": "dft", "energy_above_hull_meV_per_atom": 17, "magnetic_order": "ferrimagnetic"}, "notes_on_the_results": {"notes": ["The plasma frequency is 2.94 eV along a, 2.20 along b and 1.84 along c, with a root mean square of 2.37.", "The resistivity times λ is 23.0 × 10⁻¹⁶ Ω m² along a, 38.8 along b and 55.0 along c, with a harmonic mean of 34.3.", "The mean plasma frequency is 1.33 eV for the majority spin and 1.96 eV for the minority spin, which add in squares. In these sums the two spins have 0.16 and 0.15 states per eV and atom, with root-mean-square velocities of 2.87 and 4.43 × 10⁵ m/s. With one relaxation time, the current's spin polarisation is 37%, in favour of the minority spin."]}, "run_times": {"this_property": ["r²SCAN single point with band energies, 14 runs (16 atoms, 288 k-points, spin-polarised): from 46 s (bands at 60 k-points) to 95 s (bands at 160 k-points) on 16 vCPUs (AMD EPYC), summing to 18 min.", "BoltzTraP2, band interpolation and Boltzmann transport, 4 runs (16 atoms): from 3 s (19 bands, 60 irreducible k-points) to 8 s (20 bands, 836 irreducible k-points) on 4 vCPUs (AMD EPYC), summing to 22 s.", "Together these used 4.8 vCPU-hours."]}}